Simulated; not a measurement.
{"formula": "CsCl", "space_group": "Pm-3m", "property": "Raman spectrum", "method": {"name": "harmonic modes at Γ, from force constants by displacements in r²SCAN+rVV10, and Born charges by perturbation theory in r²SCAN", "program": "The DFT code, with our own scripts for the modes and their symmetries", "known_error": "In our tests on 40 insulators, half of 110 measured Raman lines were met within 1.4%, and nine in ten within 7%."}, "notes": ["The remaining notes are on the crystal's structure and ground state.", "The gap of a halide in r²SCAN+rVV10 is typically 25 to 35% too narrow, by our tests."], "structure": {"cell": {"a": 4.085}, "sites": [["Cs", "1a", 0, 0, 0], ["Cl", "1b", 0.5, 0.5, 0.5]], "relaxed_in": "r²SCAN+rVV10", "starting_structure": "a measured one from the Crystallography Open Database"}, "values": {"lines_allowed_by_symmetry": 0, "strongest_line_cm-1": null, "strongest_line_percent_of_area": null, "strongest_line_efficiency_1e-9_per_cm_per_sr": 0, "total_efficiency_1e-9_per_cm_per_sr": 0, "lines": [], "optical_modes_by_where_symmetry_allows_them": {"infrared": "T1u"}, "mean_electronic_permittivity": 2.77}, "measured": ["The measured highest infrared-active phonon that isn't an LO mode is 101 cm⁻¹, at room temperature, by far-infrared transmission, on a film (Fuller, thesis, 1965).", "A measured frequency includes anharmonicity, which a harmonic one leaves out, and a mode that the measurement doesn't see can lie higher.", "Measured: electronic permittivity 2.6 (CsCl type, infrared reflectivity oscillator fit).", "Measured: electronic permittivity 2.6 (square of refractive index).", "Measured: electronic permittivity 2.62."], "ground_state": {"method": "r²SCAN+rVV10", "program": "dft", "energy_above_hull_meV_per_atom": 0, "magnetic_order": "none"}, "notes_on_the_results": {"notes": ["There is no first-order Raman line. Weaker scattering by pairs of phonons isn't calculated.", "A separate calculation of its harmonic spectrum, by frozen waves, found no imaginary mode at its own wavevectors."]}, "run_times": {"this_property": ["r²SCAN+rVV10 finite-difference Γ-point phonons with their ground state (2 atoms, 128 k-points): 6 s on 4 vCPUs (AMD EPYC).", "r²SCAN DFPT permittivity and Born charges with their ground state (2 atoms, 128 k-points, further k-points of its own for the field's response): 6 s on 4 vCPUs (AMD EPYC).", "Together these used 48 vCPU-seconds."]}}